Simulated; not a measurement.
{"formula": "Sr5Ga9", "space_group": "R-3m", "property": "electric field gradients and quadrupole couplings", "method": {"name": "r²SCAN", "program": "dft", "known_error": "In our tests on 74 crystals, 83 quadrupole couplings of various elements lay typically 10% from the measured ones, and within 25% four times in five, though small ones can be far off."}, "notes": ["The gradients are for atoms at rest. Vzz is the tensor's principal value of largest size. A coupling is the size of eQVzz/h, for the isotope's tabulated quadrupole moment Q (Stone, IAEA, INDC(NDS)-0833, 2021). A site's number counts its element's sites in the structure's order."], "caution": "Some of these results are doubtful; see the notes after them.", "values": {"sites": {"Sr1": {"Vzz_1e21_V_per_m2": -0.74, "asymmetry": 0.0, "isotope": "87Sr", "quadrupole_coupling_size_MHz": 5.45, "highest_NQR_line_MHz": 0.908}, "Sr2": {"Vzz_1e21_V_per_m2": 1.27, "asymmetry": 0.0, "isotope": "87Sr", "quadrupole_coupling_size_MHz": 9.39, "highest_NQR_line_MHz": 1.57}, "Sr3": {"Vzz_1e21_V_per_m2": 1.48, "asymmetry": 0.0, "isotope": "87Sr", "quadrupole_coupling_size_MHz": 10.9, "highest_NQR_line_MHz": 1.82}, "Ga1": {"Vzz_1e21_V_per_m2": 1.18, "asymmetry": 0.0, "Vzz_axis": "along c", "isotope": "69Ga", "quadrupole_coupling_size_MHz": 4.88, "highest_NQR_line_MHz": 2.44}, "Ga2": {"Vzz_1e21_V_per_m2": -1.01, "asymmetry": 0.0, "Vzz_axis": "along c", "isotope": "69Ga", "quadrupole_coupling_size_MHz": 4.18, "highest_NQR_line_MHz": 2.09}, "Ga3": {"Vzz_1e21_V_per_m2": 4.99, "asymmetry": 0.45, "Vzz_axis": "at 70° to its shortest bond (to Ga)", "isotope": "69Ga", "quadrupole_coupling_size_MHz": 20.6, "highest_NQR_line_MHz": 10.7}}}, "structure": {"cell": {"a": 5.79, "c": 34.586}, "sites": [["Sr", "3a", 0, 0, 0], ["Sr", "6c", 0, 0, 0.1833], ["Sr", "6c", 0, 0, 0.2836], ["Ga", "3b", 0, 0, 0.5], ["Ga", "6c", 0, 0, 0.3764], ["Ga", "18h", 0.1604, 0.8396, 0.1004]], "relaxed_in": "r²SCAN", "starting_structure": "a guess, made by putting other elements into another crystal's structure, and relaxing or resizing it with learned potentials"}, "ground_state": {"method": "r²SCAN", "program": "dft", "energy_above_hull_meV_per_atom": 106, "magnetic_order": "none"}, "notes_on_the_results": {"notes": ["At Ga2, a coarser mesh of k-points changes the gradient by 5%.", "By Löwdin's projections, Ga1's p orbital along the axis of Vzz holds 0.62 electrons, and the two across it 0.71 each on average; Ga2's p orbital along the axis of Vzz holds 0.78 electrons, and the two across it 0.76 each on average; Ga3's p orbital along the axis of Vzz holds 0.60 electrons, and the two across it 0.74 each on average. These counts move charge from anions to cations, so they compare only between sites with like neighbours, and to about 0.03 electron. In our tests an imbalance of under 0.2 electron followed the gradient poorly.", "At Sr1, Sr2 and Sr3, a coarser mesh of k-points may change the gradient by up to a quarter, or by 0.04 × 10²¹ V/m² where it is small.", "The remaining notes are on the crystal's structure and ground state.", "Another structure of this formula, one built by analogy with a form of Eu₅Ga₉, in space group Cmcm, lies 68 meV per atom below the crystal."]}, "run_times": {"this_property": ["r²SCAN single point with electric field gradients, 2 runs (14 atoms): 15 s (338 k-points) and 31 s (722 k-points) on 16 vCPUs (Intel Xeon).", "r²SCAN single point (14 atoms, 338 k-points): 18 s on 16 vCPUs (Intel Xeon).", "Together these used 17 vCPU-minutes."]}}